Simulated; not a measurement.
{"formula": "Pb4MnSb3O13", "space_group": "Cm", "property": "electric field gradients and quadrupole couplings", "method": {"name": "r²SCAN+U (U = 1.7 eV on Mn)", "program": "dft", "known_error": "In our tests on 74 crystals, none a known magnet or with a U, 83 quadrupole couplings lay typically 10% from the measured ones, but small ones can be far off, and in four salts with nearly degenerate d orbitals Fe's Mössbauer splittings were mostly 1.6 to 3 times too large."}, "notes": ["The gradients are for atoms at rest. Vzz is the tensor's principal value of largest size. A coupling is the size of eQVzz/h, for the isotope's tabulated quadrupole moment Q (Stone, IAEA, INDC(NDS)-0833, 2021). A site's number counts its element's sites in the structure's order.", "Spin–orbit coupling is left out, which can move the gradients at and beside Pb and Sb. In our tests it moved some heavy elements' by next to nothing, and Bi's in Bi₂Se₃ by over half.", "We haven't compared a gradient at Pb1, Pb2 and Pb3 with measurement, so the known error doesn't cover it.", "The gradients are those of the magnetic state, whose order, uneven filling of the orbitals or slight distortion can give a site a gradient or an asymmetry that the structure's symmetry forbids. Where it makes a site's atoms differ, the largest is given. An NQR line leaves out the hyperfine field of that order, which would split it.", "The remaining notes are on the crystal's structure and ground state.", "In our tests on oxides, the gap in r²SCAN with a U missed measured ones by 0.5 eV on average, and was about as often too wide as too narrow.", "r²SCAN+U can choose the wrong magnetic order, or give one to a crystal that really has none."], "caution": "Some of these results are doubtful; see the notes after them.", "values": {"sites": {"Pb1": {"Vzz_1e21_V_per_m2": -13.0, "asymmetry": 0.19}, "Pb2": {"Vzz_1e21_V_per_m2": -28.0, "asymmetry": 0.3}, "Pb3": {"Vzz_1e21_V_per_m2": 18.0, "asymmetry": 0.9}, "Mn": {"Vzz_1e21_V_per_m2": -6.84, "asymmetry": 0.04, "isotope": "55Mn", "quadrupole_coupling_size_MHz": 54.6, "highest_NQR_line_MHz": 16.4}, "Sb1": {"Vzz_1e21_V_per_m2": -21.2, "asymmetry": 0.01, "Vzz_axis": "towards a neighbouring O", "isotope": "121Sb", "quadrupole_coupling_size_MHz": 278, "highest_NQR_line_MHz": 83.5}, "Sb2": {"Vzz_1e21_V_per_m2": -9.14, "asymmetry": 0.31, "Vzz_axis": "towards a neighbouring O", "isotope": "121Sb", "quadrupole_coupling_size_MHz": 120, "highest_NQR_line_MHz": 35.4}, "O1": {"Vzz_1e21_V_per_m2": 9.25, "asymmetry": 0.61, "isotope": "17O", "quadrupole_coupling_size_MHz": 5.73, "highest_NQR_line_MHz": 1.62}, "O2": {"Vzz_1e21_V_per_m2": 9.67, "asymmetry": 0.07, "isotope": "17O", "quadrupole_coupling_size_MHz": 5.99, "highest_NQR_line_MHz": 1.79}, "O3": {"Vzz_1e21_V_per_m2": 9.45, "asymmetry": 0.15, "isotope": "17O", "quadrupole_coupling_size_MHz": 5.85, "highest_NQR_line_MHz": 1.75}, "O4": {"Vzz_1e21_V_per_m2": 9.73, "asymmetry": 0.44, "isotope": "17O", "quadrupole_coupling_size_MHz": 6.02, "highest_NQR_line_MHz": 1.74}, "O5": {"Vzz_1e21_V_per_m2": 0.84, "asymmetry": 0.57, "isotope": "17O", "quadrupole_coupling_size_MHz": 0.517, "highest_NQR_line_MHz": 0.147}, "O6": {"Vzz_1e21_V_per_m2": 9.45, "asymmetry": 0.54, "isotope": "17O", "quadrupole_coupling_size_MHz": 5.85, "highest_NQR_line_MHz": 1.67}, "O7": {"Vzz_1e21_V_per_m2": 9.47, "asymmetry": 0.47, "isotope": "17O", "quadrupole_coupling_size_MHz": 5.86, "highest_NQR_line_MHz": 1.69}, "O8": {"Vzz_1e21_V_per_m2": 9.26, "asymmetry": 0.6, "isotope": "17O", "quadrupole_coupling_size_MHz": 5.73, "highest_NQR_line_MHz": 1.62}, "O9": {"Vzz_1e21_V_per_m2": 9.07, "asymmetry": 0.71, "isotope": "17O", "quadrupole_coupling_size_MHz": 5.61, "highest_NQR_line_MHz": 1.56}}}, "structure": {"cell": {"a": 12.683, "b": 7.422, "c": 7.551, "beta": 125.09}, "sites": [["Pb", "2a", 0, 0, 0], ["Pb", "2a", 0.0033, 0, 0.5004], ["Pb", "4b", 0.2442, 0.2488, 0.4922], ["Mn", "2a", 0.4983, 0, 0.9944], ["Sb", "2a", 0.4986, 0, 0.4999], ["Sb", "4b", 0.2489, 0.2509, 0.9982], ["O", "2a", 0.1764, 0, 0.9286], ["O", "2a", 0.4206, 0, 0.6549], ["O", "2a", 0.5795, 0, 0.3468], ["O", "2a", 0.8197, 0, 0.0647], ["O", "2a", 0.8767, 0, 0.6238], ["O", "4b", 0.1217, 0.3011, 0.6848], ["O", "4b", 0.1243, 0.3086, 0.0662], ["O", "4b", 0.3728, 0.1956, 0.9267], ["O", "4b", 0.3746, 0.2009, 0.3145]], "relaxed_in": "r²SCAN+U (U = 1.7 eV on Mn)", "starting_structure": "a guess, made by putting other elements into another crystal's structure, and relaxing or resizing it with learned potentials"}, "ground_state": {"method": "r²SCAN+U", "program": "dft", "energy_above_hull_meV_per_atom": 0, "magnetic_order": "antiferromagnetic"}, "notes_on_the_results": {"notes": ["By Löwdin's projections, Sb1's p orbital along the axis of Vzz holds 0.60 electrons, and the two across it 0.58 each on average; Sb2's p orbital along the axis of Vzz holds 0.59 electrons, and the two across it 0.58 each on average. These counts move charge from anions to cations, so they compare only between sites with like neighbours, and to about 0.03 electron. In our tests an imbalance of under 0.2 electron followed the gradient poorly.", "Where the asymmetry is near 1, Vzz's sign and axis say little.", "The remaining notes are on the crystal's structure and ground state.", "The spins lie 7.3 Å or more apart and hardly couple, so they would be paramagnetic at all but the lowest temperatures.", "The electrons with a U may settle in several states, and this is the lowest that a search found in this cell."]}, "run_times": {"this_property": ["r²SCAN+U single point with electric field gradients (42 atoms, 64 k-points, spin-polarised): 3.2 min on 16 vCPUs (Intel Xeon).", "r²SCAN+U single point (42 atoms, 64 k-points, spin-polarised): 4.3 min on 16 vCPUs (Intel Xeon).", "Together these used 2.0 vCPU-hours."]}}